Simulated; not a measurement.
{"formula": "SrCrP2O7", "space_group": "P2_1/c", "property": "lattice thermal conductivity", "of": {"temperature_K": 300}, "method": {"name": "the phonons' Boltzmann equation with three-phonon, four-phonon and isotope scattering but none by spins, and wave-like tunnelling between branches, on forces from r²SCAN+U", "program": "The DFT code, phono3py 4.13 and FourPhonon 1.3, with our own scripts for the force constants", "known_error": "In our test of r²SCAN near 300 K on 44 crystals that are bonded in three dimensions, it lay typically 13% above single crystals' measured values and 50% above polycrystals', and one in ten was off by a factor of 2. None of those was a metal or a magnet, or held hydrogen."}, "notes": ["The conductivity is a mean over directions, for the perfect lattice as it is at 0 K, whether or not that survives to this temperature.", "The force constants were fitted to the forces in 36 randomly displaced supercells, with Born charges found by perturbation theory with PBEsol+U, on the crystal as relaxed in that, with a U of 2.8 eV on Cr.", "The forces are those of the antiferromagnetic state that was calculated, at 0 K. Heat that the spins carry is left out, and so is their scattering of phonons. That scattering would lower the lattice's part, above all where the spins are disordered. In our test at 300 K, MnF₂, MnO and MnTe, and NiO and Fe₂O₃ with a U, came out at 0.7 to 1.4 times their measured conductivities, but Cr₂O₃ at 3.4 times.", "The strongest bonds set the cubic forces' share, which says little of a loosely held atom.", "The carriers' medians are weighted by the heat that each mode carries, and that of the free path needn't be the product of the other two. These medians follow whichever modes still carry the heat, so more scattering can raise them.", "Branches are counted from the lowest at each wavevector.", "The phonons' mesh has 105 wavevectors, and a listed mode's share of the heat is that of all its equivalent wavevectors together. The modes nearest Γ also stand for the longer waves that the mesh misses, so their shares, and those of the lowest frequencies, depend on the mesh.", "Tunnelling between branches is in the conductivity, and is left out of the shares of the heat and of the medians.", "The heat capacity and the diffusivity too are the vibrations' alone.", "Wavevectors q are in the reciprocal axes of the conventional cell.", "The remaining notes are on the crystal's structure and ground state.", "In our tests on oxides, the gap in r²SCAN with a U missed measured ones by 0.5 eV on average, and was about as often too wide as too narrow.", "r²SCAN+U can choose the wrong magnetic order, or give one to a crystal that really has none."], "structure": {"cell": {"a": 5.441, "b": 8.302, "c": 13.639, "beta": 113.18}, "sites": [["Sr", "4e", 0.0081, 0.1574, 0.2215], ["Cr", "4e", 0.3206, 0.6448, 0.6108], ["P", "4e", 0.3285, 0.1973, 0.0141], ["P", "4e", 0.4072, 0.0389, 0.6612], ["O", "4e", 0.1244, 0.1815, 0.9013], ["O", "4e", 0.1842, 0.0616, 0.6995], ["O", "4e", 0.2577, 0.099, 0.0948], ["O", "4e", 0.3149, 0.1165, 0.5448], ["O", "4e", 0.3337, 0.6237, 0.7663], ["O", "4e", 0.3822, 0.6645, 0.472], ["O", "4e", 0.4748, 0.6351, 0.1498]], "relaxed_in": "r²SCAN+U (U = 1 eV on Cr)", "starting_structure": "a measured one from the Crystallography Open Database"}, "values": {"conductivity_W_per_m_K": 2.3, "conductivity_by_axis_W_per_m_K": {"a": 2.3, "b": 2.5, "c": 2.5}, "principal_conductivities_W_per_m_K": [1.8, 2.5, 2.7], "isotopically_pure_conductivity_W_per_m_K": 2.3, "conductivity_in_100_nm_grains_W_per_m_K": 1.9, "conductivity_by_axis_within_one_100_nm_grain_W_per_m_K": {"a": 1.8, "b": 2.1, "c": 2.0}, "frequency_below_which_heat_is_carried_in_100_nm_grains_cm-1": {"50%": 62, "90%": 211}, "percent_of_heat_by_the_lowest_three_branches_in_100_nm_grains": 53, "lattice_thermal_diffusivity_mm2_per_s": 1.1, "isochoric_heat_capacity_MJ_per_m3_K": 2.14, "heat_carriers": {"median_free_path_nm": 22, "median_speed_km_per_s": 2.9, "median_lifetime_ps": 6.3, "percent_of_heat_capacity_that_carries_half_the_heat": 0.6}, "frequency_below_which_heat_is_carried_cm-1": {"50%": 56, "90%": 173}, "percent_of_heat_by_frequency_cm-1": {"0 to 50": 46, "50 to 100": 34, "100 to 150": 8, "150 to 200": 5, "200 to 250": 2, "250 to 300": 2, "over 300": 4}, "percent_of_heat_by_branch": {"1": 22, "2": 22, "3": 16, "4": 8, "5": 8, "6": 2, "7 to 132": 23}, "modes_that_carry_the_most_heat": [{"branch": 4, "at": "q = (1/7, 0, −1/3)", "equivalent_wavevectors": 2, "frequency_cm-1": 62, "speed_km_per_s": 5.4, "lifetime_ps": 8.9, "percent_of_heat": 3.7}, {"branch": 3, "at": "q = (0, 1/5, 0)", "equivalent_wavevectors": 2, "frequency_cm-1": 48, "speed_km_per_s": 4.6, "lifetime_ps": 14, "percent_of_heat": 3.5}, {"branch": 3, "at": "q = (1/7, 0, 0)", "equivalent_wavevectors": 2, "frequency_cm-1": 49, "speed_km_per_s": 4.8, "lifetime_ps": 11, "percent_of_heat": 3.4}, {"branch": 2, "at": "q = (0, 1/5, 0)", "equivalent_wavevectors": 2, "frequency_cm-1": 29, "speed_km_per_s": 3.6, "lifetime_ps": 22, "percent_of_heat": 3.3}, {"branch": 1, "at": "q = (0, 0, 1/3)", "equivalent_wavevectors": 2, "frequency_cm-1": 25, "speed_km_per_s": 3.1, "lifetime_ps": 22, "percent_of_heat": 3.1}, {"branch": 5, "at": "q = (1/7, 1/5, −1/3)", "equivalent_wavevectors": 4, "frequency_cm-1": 78, "speed_km_per_s": 4.9, "lifetime_ps": 5.4, "percent_of_heat": 3.0}, {"branch": 2, "at": "q = (1/7, 1/5, 0)", "equivalent_wavevectors": 4, "frequency_cm-1": 42, "speed_km_per_s": 3.4, "lifetime_ps": 12, "percent_of_heat": 3.0}, {"branch": 2, "at": "q = (0, 0, 1/3)", "equivalent_wavevectors": 2, "frequency_cm-1": 30, "speed_km_per_s": 3.3, "lifetime_ps": 20, "percent_of_heat": 3.0}], "heat_capacity_weighted_anharmonic_linewidth_percent_of_frequency": 1.8, "cubic_forces_at_classical_thermal_displacements_percent_of_harmonic": 13, "four_phonon_percent_of_heat_carrying_phonons_scattering": 8, "tunnelling_percent_of_conductivity": 17}, "ground_state": {"method": "r²SCAN+U", "program": "dft", "energy_above_hull_meV_per_atom": 0, "magnetic_order": "antiferromagnetic"}, "notes_on_the_results": {"notes": ["The direction of the lowest principal value lies 27° from the normal to b and c.", "The conductivity would be 7% higher without four-phonon scattering, and unchanged in the relaxation-time approximation.", "Our own correction for the longest sound waves, which phono3py's mesh samples poorly, gives 17% of the conductivity.", "The grains' walls are taken to scatter every phonon. The conductivity in grains includes 0.41 W/(m K) of tunnelling, which was calculated again with the walls' scattering added to the modes' widths. The values by axis within one grain include tunnelling.", "Tunnelling isn't calculated again for the mean values without four-phonon scattering and with one isotope of each element, but is held at 0.40 W/(m K).", "By the fitted force constants, the lowest optical mode at Γ is 61 cm⁻¹, moving the atoms mostly along b, with 56% of its kinetic energy on Sr, 23% on O and 12% on P; and the lowest mode of the waves that double the cell, at q = (0, 0, 1/2), is 36 cm⁻¹, moving the atoms mostly along b, with 34% of its kinetic energy on Sr, 33% on O, 18% on P and 14% on Cr. Under 40 cm⁻¹ the fit can be off by tens of cm⁻¹, and can hide a weak instability. A mode can be low because its atoms are heavy, so these shares needn't show which atom is held most loosely.", "A separate calculation of its harmonic spectrum, by frozen waves, found no imaginary mode at its own wavevectors."]}, "run_times": {"this_property": ["Drawing of randomly displaced supercells: 16 s on 4 vCPUs (Intel Xeon).", "r²SCAN+U single point, 30 runs (spin-polarised): from 74 s (264 atoms, 2 k-points) to 7.3 min (440 atoms, 2 k-points) on 16 vCPUs, summing to 98 min.", "r²SCAN+U single point, 6 runs (264 atoms, 1 k-point, spin-polarised): 3.0 to 6.1 min each on 4 vCPUs, summing to 29 min.", "r²SCAN+U single point, 4 runs (spin-polarised): from 8 s (440 atoms, 1 k-point) to 12 s (440 atoms, 2 k-points) on one H100 GPU, summing to 37 s.", "PBEsol+U single point, 3 runs (88 atoms, spin-polarised): from 62 s (12 k-points) to 91 s (36 k-points) on 4 vCPUs, summing to 3.8 min.", "PBEsol+U search for the lowest filling of the orbitals (88 atoms, 4 k-points, spin-polarised, light settings): 19 min on 4 vCPUs (AMD EPYC 7R43).", "PBEsol+U relaxation (88 atoms, 12 k-points, spin-polarised, 7 steps): 7 s on one H100 GPU.", "PBEsol+U single point with band energies (88 atoms, 36 k-points, bands at 35 k-points, spin-polarised): 7 s on one H100 GPU.", "PBEsol+U single point with band energies (88 atoms, 36 k-points, bands at 22 k-points, spin-polarised): 60 s on 16 vCPUs (Intel Xeon 6975P-C).", "PBEsol+U DFPT permittivity and Born charges with their ground state (88 atoms, 18 k-points, further k-points of its own for the field's response, spin-polarised): 3.2 min on 16 vCPUs (Intel Xeon 6975P-C).", "phono3py and FourPhonon, phonon Boltzmann transport with three-phonon scattering and randomly sampled four-phonon processes, after a fit of force constants to given forces (44 atoms, 105 three-phonon q-points): 17 min on 16 vCPUs (Intel Xeon).", "Together these used 35 vCPU-hours and 50 s of an H100."]}}